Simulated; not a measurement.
{"formula": "C18H15Cl3CoN2", "space_group": "P-1", "property": "Bader charges", "method": {"name": "r²SCAN+rVV10, with Bader's analysis of the density", "program": "our DFT code", "known_error": "In our tests on over 100 crystals, our DFT code's and VASP's mean charges of an element differed by 0.01 e in the median, and by about 0.3 e at most, in perchlorates, where our DFT code's match a calculation with all the electrons."}, "notes": ["Sites are numbered by element in the order of the structure's list, and are given only where an element's atoms differ by 0.05 e or more.", "A Bader charge is not an oxidation state: in a salt it's usually smaller, and in an alloy it also counts how the atoms share the space.", "Our own script averages the atoms' charges, and gives any maximum of the density on a bond between two like atoms of a non-metal or metalloid to those atoms.", "The remaining notes are on the crystal's structure and ground state.", "Without a U, the gap in r²SCAN+rVV10 of a compound with moments on an open d shell can be several times too narrow.", "r²SCAN+rVV10 can choose the wrong magnetic order, or give one to a crystal that really has none."], "structure": {"cell": {"a": 8.06, "b": 9.385, "c": 11.631, "alpha": 100.02, "beta": 94.71, "gamma": 106.3}, "sites": [["N", "2i", 0.0492, 0.2598, 0.0653], ["N", "2i", 0.3608, 0.5002, 0.2985], ["H", "2i", -0.0027, 0.3378, 0.0372], ["H", "2i", 0.0159, 0.1309, 0.7445], ["H", "2i", 0.0268, 0.1318, 0.5535], ["H", "2i", 0.0454, 0.4764, 0.3525], ["H", "2i", 0.11, 0.6972, 0.5266], ["H", "2i", 0.2531, -0.0229, 0.1739], ["H", "2i", 0.2725, 0.3463, 0.9948], ["H", "2i", 0.2691, 0.755, 0.8867], ["H", "2i", 0.2582, 0.5792, 0.6937], ["H", "2i", 0.3175, 0.1288, 0.7111], ["H", "2i", 0.329, 0.1342, 0.5167], ["H", "2i", 0.4156, 0.1643, 0.06], ["H", "2i", 0.4403, 0.9433, 0.7793], ["H", "2i", 0.4094, 0.7604, 0.5699], ["H", "2i", 0.4171, 0.4229, 0.7759], ["Co", "2i", 0.2617, 0.6486, 0.231], ["C", "2i", 0.0272, 0.0556, 0.1662], ["C", "2i", 0.0207, 0.3053, 0.4559], ["C", "2i", 0.0476, 0.8389, 0.8743], ["C", "2i", 0.0727, 0.0492, 0.7736], ["C", "2i", 0.0996, 0.2077, 0.5025], ["C", "2i", 0.1067, 0.4022, 0.3893], ["C", "2i", 0.1965, 0.0581, 0.1428], ["C", "2i", 0.2089, 0.2621, 0.0429], ["C", "2i", 0.2162, 0.837, 0.8544], ["C", "2i", 0.2384, 0.0479, 0.7557], ["C", "2i", 0.2654, 0.2088, 0.4826], ["C", "2i", 0.2764, 0.4049, 0.3666], ["C", "2i", 0.2868, 0.1607, 0.0815], ["C", "2i", 0.3094, 0.9414, 0.7958], ["C", "2i", 0.3576, 0.3074, 0.4147], ["C", "2i", 0.3895, 0.589, 0.6743], ["C", "2i", 0.4716, 0.6869, 0.6073], ["C", "2i", 0.4783, 0.4982, 0.7203], ["Cl", "2i", 0.0276, 0.4249, 0.835], ["Cl", "2i", 0.3323, 0.8622, 0.3677], ["Cl", "2i", 0.392, 0.675, 0.0699]], "relaxed_in": "r²SCAN+rVV10", "starting_structure": "a measured one from the Crystallography Open Database"}, "values": {"mean_charges_e": {"N": -1.35, "H": 0.13, "Co": 1.17, "C": 0.09, "Cl": -0.69}, "charges_of_unlike_sites_e": {"H1": 0.51, "H2": 0.11, "H3": 0.07, "H4": 0.08, "H5": 0.07, "H6": 0.12, "H7": 0.17, "H8": 0.11, "H9": 0.09, "H10": 0.08, "H11": 0.09, "H12": 0.12, "H13": 0.08, "H14": 0.1, "H15": 0.11, "C1": 0.01, "C2": -0.03, "C3": 0.42, "C4": -0.02, "C5": -0.03, "C6": -0.04, "C7": -0.04, "C8": 0.51, "C9": -0.01, "C10": -0.01, "C11": -0.03, "C12": 0.45, "C13": 0.03, "C14": -0.02, "C15": -0.01, "C16": -0.01, "C17": -0.04, "C18": 0.55}, "mean_basin_volumes_Å3": {"N": 12.8, "H": 5.7, "Co": 12.1, "C": 10.5, "Cl": 32.7}}, "ground_state": {"method": "r²SCAN+rVV10", "program": "our DFT code", "energy_above_hull_meV_per_atom": 171, "magnetic_order": "antiferromagnetic"}, "notes_on_the_results": {"notes": ["The remaining notes are on the crystal's structure and ground state.", "Its volume ends 7% smaller than in the measured structure from which it began. The calculation leaves out thermal and zero-point expansion."]}, "run_times": {"this_property": ["Our DFT code, r²SCAN+rVV10 single point with Bader charges (78 atoms, 60 k-points, spin-polarised): 4.7 min on 16 vCPUs (AMD EPYC)."]}}